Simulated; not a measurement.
{"step": "the N vacancy + H₂ → 2 H on its cations, in a cell of charge +1", "site": "a vacancy of N", "place": "1.5 Å into the GaN from interface 1, the Ga face, (0001), of GaN under Al₂O₃", "stack": "Al₂O₃ on GaN(0001)", "series": ["the reactions of one N vacancy (at N124, a vacancy of N) in a stack of Al₂O₃ on GaN(0001), by the reagent", "the step the N vacancy + H₂ → 2 H on its cations, in a cell of charge +1, at the N vacancy of GaN in a stack of Al₂O₃ on GaN(0001), by its depth at interface 1, the Ga face, (0001), of GaN under Al₂O₃"], "model": "The clean cell has 285 atoms and is 11.5 × 11.5 Å in the plane. It repeats 13 Å of GaN and 11 Å of amorphous Al₂O₃, with no vacuum. The cell is a periodic stack of 13 Å of GaN(0001), at its own r²SCAN lattice in the plane, and 11 Å of amorphous Al₂O₃, of about 3.2 g/cm³. The channel's two faces have 14 Ga–O, 12 N–Al, 3 N–H and 1 Ga–H bonds. The film has just enough oxygen to close every shell. The learned potentials NEP89 and PET-MAD melted the film and cooled it over about 110 ps, with restraints that kept the faces' chosen bonds, the layers and a small dipole, and hindered its crystallising. It was chosen from several such quenches for a clean gap and a weak field in the channel, in r²SCAN. r²SCAN made and undid 24 defects in it, to let it settle, and relaxed its atoms and its period. A real interface has many local structures, and this is only one model. The disorder of so small a cell leaves a built-in field of about 0.9 V/nm in the film, in HSE06, which shifts its levels with depth. The Al₂O₃ has partly ordered, following the crystal, with its O in five planes, so it is no true glass, though its band edges are taken as the glass's.", "method": "Plane-wave PAW DFT in our DFT code, with waves that fade out about a cutoff of 510 eV and end at 561, the one k-point (¼, ¼, ¼) and 0.01 eV of Gaussian smearing. A model of springs sketched routes for this step, with its possible partners and the sides from which they meet. A learned potential followed those, and proposed 4 routes. The meta-GGA r²SCAN took a single point at each one's top, and relaxed the ends of each, with all atoms free in a fixed lattice. It ran a climbing-image nudged elastic band of five inner images on 1 of them. The screened hybrid HSE06 then relaxed that route's ends and band again. The values in the double range-separated hybrid HISS are single points on HSE06's structures. A charge's periodic images are removed by this study's own solution of Komsa and Pasquarello's model for layered dielectrics. A band edge is the bulk's in the same functional, lined up by the potential in its layer. Every functional's start, top and end were solved with a search for lower electronic states. This is one step at one site of one model, and another mechanism can be lower. The energies have no vibrations, tunnelling or temperature.", "known_errors": "Against 10 measured activation energies of H₂'s reaction with dangling bonds and of the H's loss, with zero-point terms, HSE06 was 0.35 eV off on average (16% of their size). That missed our marks, but beat predicting no change between like cases. The others' mean misses were: HISS 0.36 eV (17%), r²SCAN 0.39 eV (18%). At the Si and Ge of a channel, its barriers counted from H₂ in the gas were on average 0.33 eV too low (21%), and its energies to free an H atom 0.48 eV too high (18%). Some of the measured barriers count from H₂ dissolved in the oxide, which could move that first error by 0.1 eV (6%) either way. Those are all in Si, SiGe, SiC or SiO₂, and no other material's, passivant's or step's energy was checked. In 162 cases drawn at random, a wider search from another seed found a top over 0.1 eV lower in r²SCAN for 11, by up to 1.05 eV (65% of its barrier). In 124 cases, VASP's r²SCAN barrier on the same structures differed by 0.01 eV on average (0.9%).", "conventions": "The reaction energy is the end's less the start's. Each is this route's own local minimum, with the reactants or the products side by side, and their lowest form can lie well under it. Atoms keep their numbers in the clean stack, but for added ones and the site's own H, which follow those, and z runs across the layers. Each near atom is given in one periodic image, so a bond may cross the cell's edge. An IAO charge is an atom's charge in our DFT code's intrinsic atomic orbitals. This thin cell's gap is wider than the bulk's, so it can hold a carrier on atoms that it would leave in a thick layer.", "bonds_in_HSE06": {"broken": ["H286–H287"], "formed": ["Ga109–H287", "Ga138–H287", "Ga139–H286", "Ga142–H286"]}, "barrier_eV": {"HSE06": 0.86, "HISS": 0.91, "r²SCAN": 0.81}, "reverse_barrier_eV": {"HSE06": 1.81, "HISS": 2.01, "r²SCAN": 1.79}, "reaction_energy_eV": {"HSE06": -0.95, "HISS": -1.1, "r²SCAN": -0.98}, "agreement_of_the_functionals": {"spread_of_the_barrier": "0.10 eV, or 12% of HSE06's barrier", "all_give_the_reaction_energy_one_sign": true}, "paths": {"HSE06": {"distance_along_it_angstrom": [0.0, 1.45, 2.11, 3.73, 5.14, 6.04, 6.76], "uncorrected_energy_eV": [0.0, 0.07, 0.12, 0.54, 0.85, -0.56, -0.96], "lengths_angstrom": {"Ga109–H287": [5.67, 4.95, 4.53, 3.27, 2.4, 1.93, 1.76], "Ga138–H286": [4.71, 4.28, 4.39, 3.44, 2.83, 2.95, 2.78], "Ga138–H287": [4.39, 3.99, 3.66, 2.81, 2.09, 1.72, 1.7], "Ga139–H286": [3.37, 2.51, 2.68, 2.32, 2.16, 1.93, 1.8], "Ga142–H286": [3.64, 2.9, 2.77, 2.18, 1.79, 1.64, 1.68], "H286–H287": [0.73, 0.74, 0.74, 0.76, 0.91, 1.74, 1.94]}}, "r²SCAN": {"distance_along_it_angstrom": [0.0, 0.84, 1.91, 3.23, 4.75, 6.19, 7.72], "uncorrected_energy_eV": [0.0, 0.04, 0.03, 0.13, 0.52, 0.8, -0.99], "lengths_angstrom": {"Ga109–H287": [5.64, 5.56, 5.42, 4.49, 3.32, 2.43, 1.74], "Ga138–H286": [4.72, 4.76, 4.46, 4.38, 3.49, 2.84, 2.79], "Ga138–H287": [4.38, 4.36, 4.27, 3.64, 2.85, 2.09, 1.69], "Ga139–H286": [3.38, 3.69, 2.91, 2.69, 2.33, 2.14, 1.78], "Ga142–H286": [3.64, 3.39, 3.26, 2.76, 2.21, 1.81, 1.68], "H286–H287": [0.73, 0.73, 0.73, 0.74, 0.76, 0.89, 1.94]}}}, "hydrogen's_vibrations_in_r²SCAN": {"moving_atoms_with_all_others_held": ["H286", "H287"], "harmonic_modes_per_cm": {"start": [381, 418, 594, 691, 781, 4503], "top": ["355i", 534, 928, 1015, 1288, 2179], "end": [620, 760, 802, 1250, 1497, 1603]}, "zero_point_energy_to_add_eV": {"barrier": {"H": -0.088, "D": -0.063}, "reverse_barrier": {"H": -0.037, "D": -0.026}, "reaction_energy": {"H": -0.052, "D": -0.037}}}, "rates": {"about": "Estimates as (kT/h) exp(−barrier/kT), with any zero-point term above, and with no entropy or tunnelling. They are for atoms that already lie as at that end, so the supply of a reactant isn't in them. A barrier under 0.15 eV has none, nor has a path with no top between its ends, or an end that is held or that lies over a dip. The isotope ratio is from the harmonic partition functions of the modes above. An error of 0.1 eV is a factor of 18 at 125 °C, and of 6 at 400 °C.", "forward at 125 °C": {"log10_per_second": {"HSE06": 3.1, "HISS": 2.5, "r²SCAN": 3.8}, "spread_in_decades": 1.3, "rate_over_that_with_D_for_every_moving_H": 3.1}, "forward at 400 °C": {"log10_per_second": {"HSE06": 7.4, "HISS": 7.0, "r²SCAN": 7.7}, "spread_in_decades": 0.7, "rate_over_that_with_D_for_every_moving_H": 2.4}, "reverse at 125 °C": {"log10_per_second": {"HSE06": -9.5, "HISS": -12.1, "r²SCAN": -9.3}, "spread_in_decades": 2.8, "rate_over_that_with_D_for_every_moving_H": 1.5}, "reverse at 400 °C": {"log10_per_second": {"HSE06": -0.1, "HISS": -1.6, "r²SCAN": 0.0}, "spread_in_decades": 1.6, "rate_over_that_with_D_for_every_moving_H": 1.4}}, "electrons_in_HSE06": {"gap of GaN, eV": 3.21, "start": {"iao_charges": {"H286": 0.01, "H287": 0.01, "Ga138": 0.68, "Ga139": 0.81, "Ga142": 0.79, "Ga109": 0.78}, "localised orbitals over the valence edge of GaN": [{"eV": -0.32, "spin": "both", "filling": 1.0, "largest_shares": {"Ga138": 0.14, "Ga142": 0.1, "Ga139": 0.1, "Ga109": 0.06}}, {"eV": 3.3, "spin": "both", "filling": 0.0, "largest_shares": {"Ga142": 0.18, "Ga109": 0.12, "Ga138": 0.11, "Ga139": 0.07}}]}, "top": {"iao_charges": {"H286": -0.07, "H287": 0.07, "Ga138": 0.62, "Ga139": 0.98, "Ga142": 0.92, "Ga109": 0.61}, "localised orbitals over the valence edge of GaN": [{"eV": 0.34, "spin": "both", "filling": 1.0, "largest_shares": {"H287": 0.14, "Ga138": 0.14, "Ga109": 0.13, "H286": 0.12}}, {"eV": 3.58, "spin": "both", "filling": 0.0, "largest_shares": {"H287": 0.12, "Ga139": 0.09, "Ga142": 0.06, "Ga109": 0.05}}]}, "end": {"iao_charges": {"H286": -0.19, "H287": -0.17, "Ga138": 0.87, "Ga139": 0.93, "Ga142": 0.87, "Ga109": 0.81}, "localised orbitals over the valence edge of GaN": [{"eV": 3.59, "spin": "both", "filling": 0.0, "largest_shares": {"H287": 0.08, "H286": 0.06, "Ga109": 0.05, "Ga138": 0.05}}]}}, "ends_in_HSE06": {"start": [{"atom": "H286", "bonds_angstrom": {"H287": 0.735}}, {"atom": "H287", "bonds_angstrom": {"H286": 0.735}}, {"atom": "Ga138", "bonds_angstrom": {"O153": 1.842, "N123": 1.931, "N133": 1.948}, "bond_angles_degrees": [96.9, 102.8, 114.6]}, {"atom": "Ga139", "bonds_angstrom": {"O154": 1.904, "N134": 1.928, "N125": 1.945}, "bond_angles_degrees": [105.4, 109.0, 125.3]}, {"atom": "Ga142", "bonds_angstrom": {"O157": 1.825, "N129": 1.902, "N128": 1.905}, "bond_angles_degrees": [98.9, 110.3, 114.3]}, {"atom": "Ga109", "bonds_angstrom": {"N94": 1.895, "N97": 1.901, "N93": 1.902}, "bond_angles_degrees": [113.5, 114.2, 115.5]}], "end": [{"atom": "H286", "bonds_angstrom": {"Ga142": 1.679, "Ga139": 1.796}, "bond_angles_degrees": [154.4]}, {"atom": "H287", "bonds_angstrom": {"Ga138": 1.698, "Ga109": 1.755}, "bond_angles_degrees": [137.8]}, {"atom": "Ga138", "bonds_angstrom": {"H287": 1.698, "O153": 1.835, "N123": 1.887, "N133": 1.893}, "bond_angles_degrees": [100.6, 102.0, 103.7, 106.3, 121.6, 124.2]}, {"atom": "Ga139", "bonds_angstrom": {"H286": 1.796, "O154": 1.894, "N125": 1.925, "N134": 1.952}, "bond_angles_degrees": [85.7, 95.0, 106.8, 108.4, 128.4, 133.8]}, {"atom": "Ga142", "bonds_angstrom": {"H286": 1.679, "O157": 1.806, "N129": 1.884, "N128": 1.926}, "bond_angles_degrees": [95.3, 101.0, 102.6, 112.9, 116.4, 128.1]}, {"atom": "Ga109", "bonds_angstrom": {"H287": 1.755, "N94": 1.903, "N93": 1.906, "N97": 1.913}, "bond_angles_degrees": [88.7, 107.5, 110.8, 114.1, 116.4, 117.2]}]}, "near_atoms_in_HSE06_angstrom": {"start": {"H287": [0.71, 1.13, 2.85], "H286": [0.14, 1.42, 3.21], "Ga142": [1.71, 0.33, 0.11], "Ga138": [-0.6, -1.96, 0.01], "Ga139": [-1.55, 0.99, 0.33], "Ga109": [-0.16, -0.23, -2.59], "O154": [-1.68, 0.56, 2.18], "O153": [-0.74, -2.18, 1.83], "O157": [2.12, 0.19, 1.89], "N125": [-1.02, 2.72, -0.39], "N129": [1.99, 2.11, -0.49], "N128": [2.94, -0.95, -0.58], "Al276": [-0.98, -0.87, 2.99], "N134": [-3.24, 0.48, -0.44], "N123": [0.75, -3.24, -0.48], "N97": [1.6, 0.31, -3.07], "Ga143": [0.7, 3.37, 0.25], "N94": [-1.49, 1.05, -3.03], "N133": [-2.42, -2.49, -0.43], "N93": [-0.62, -2.02, -3.03], "Al214": [2.23, -1.24, 2.95], "O206": [0.63, -1.12, 3.77], "Ga108": [0.74, -3.29, -2.44], "O158": [0.74, 3.63, 2.13], "Ga118": [-2.42, -2.52, -2.4], "O151": [-2.07, 3.45, 2.11], "Al275": [-2.77, 1.98, 3.12], "Ga147": [3.81, 2.66, 0.08], "Ga136": [-2.35, 4.01, 0.33], "Ga146": [4.69, -0.39, 0.1], "Al200": [3.51, 1.12, 2.84], "O197": [-1.19, 2.42, 4.29], "Al230": [-0.72, 3.93, 3.35], "O278": [2.49, 2.18, 4.01], "Ga79": [-1.5, 1.07, -5.02], "Ga78": [-0.62, -2.02, -5.03], "N64": [-0.17, -0.22, -5.62], "O207": [0.75, 0.98, 5.83], "Al178": [-0.88, 1.82, 5.92]}, "top, those over 0.1 Å from the start": {"H287": [0.0, 0.0, 0.0], "H286": [0.24, 0.58, 0.65], "Ga142": [1.98, 0.5, 0.25], "Ga138": [-0.67, -1.97, -0.15], "Ga139": [-1.81, 1.28, 0.51], "Ga109": [-0.24, -0.33, -2.36], "O157": [2.17, 0.3, 2.02], "N129": [2.03, 2.2, -0.5], "O197": [-1.15, 2.33, 4.27], "Al178": [-0.87, 1.68, 5.91]}, "end, those over 0.1 Å from the start": {"H287": [-0.42, -0.75, -0.95], "H286": [0.09, 0.45, 0.48], "Ga142": [1.75, 0.48, 0.26], "Ga138": [-0.7, -2.16, -0.05], "Ga139": [-1.56, 1.17, 0.48], "O154": [-1.64, 0.63, 2.29], "O157": [2.16, 0.29, 2.0], "N128": [2.87, -0.88, -0.53], "N133": [-2.51, -2.54, -0.46], "N93": [-0.66, -2.09, -3.12]}}, "other_routes_in_r²SCAN": ["Its start relaxed to quite another structure."], "run_times": ["r²SCAN relaxation in our DFT code (285 atoms): 92 s on 16 vCPUs (AMD EPYC).", "r²SCAN single point with a search for lower states in our DFT code, 4 runs (285 to 286 atoms): 141 to 521 s each on 16 vCPUs (AMD EPYC, Intel Xeon).", "sketches of the reaction's routes from a model of springs: 3 s on 2 vCPUs (AMD EPYC).", "searches for saddles and their ends with a learned potential, and not DFT (286 atoms): 82 s on one shared H100.", "r²SCAN single point in our DFT code, 4 runs (286 atoms): 40 to 71 s each on 16 vCPUs (AMD EPYC, Intel Xeon).", "r²SCAN relaxation of a reaction's end in our DFT code, 8 runs (286 atoms): 103 to 529 s each on 16 vCPUs (AMD EPYC, Intel Xeon).", "r²SCAN elastic band in our DFT code (286 atoms): 2,109 s on 16 vCPUs (Intel Xeon 6975P-C).", "HSE06 relaxation in our DFT code (285 atoms): 342 s on 16 vCPUs (AMD EPYC).", "HSE06 single point with a search for lower states in our DFT code, 4 runs (285 to 286 atoms): 611 to 1,778 s each on 32 vCPUs (AMD EPYC, AMD EPYC 9755, Intel Xeon).", "HSE06 relaxation of a reaction's end in our DFT code (286 atoms): 606 s on 16 vCPUs (Intel Xeon).", "HSE06 relaxation of a reaction's end in our DFT code (286 atoms): 18 s on one H100.", "HSE06 elastic band in our DFT code (286 atoms): 189 s on one H100.", "HISS single point with a search for lower states in our DFT code, 4 runs (285 to 286 atoms): 607 to 1,776 s each on 32 vCPUs (AMD EPYC, AMD EPYC 9755).", "r²SCAN displacements of hydrogen in our DFT code, 3 runs (286 atoms): 293 to 1,149 s each on 16 vCPUs (AMD EPYC, Intel Xeon)."]}